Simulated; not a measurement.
{"formula": "K2CdHBr5", "space_group": "Cmc2_1", "property": "relaxed structure and formation energy", "method": {"name": "r²SCAN+rVV10", "program": "dft"}, "notes": ["A learned potential took the relaxation's first steps, and DFT finished it. No distortion of lower symmetry was looked for, except any that an order of spins or orbitals brings, so the crystal may be unstable against one.", "The hull is built from a list of measured and predicted phases of these elements, in the same method. Most of those were relaxed by a learned potential and then loosely by DFT, which in a few left the potential's cell as it was.", "A label such as K1 counts that element's sites, in the structure's order.", "The formation energy is relative to bcc K, hcp Cd, H₂ molecules and solid Br₂.", "Our list of phases has no other structure of this formula, so none was compared.", "The gap of a halide in r²SCAN+rVV10 is typically 25 to 35% too narrow, by our tests."], "values": {"formation_energy_eV_per_atom": -1.278, "energy_above_hull_meV_per_atom": 35, "cohesive_energy_eV_per_atom": 2.71, "band_gap_eV": 3.3, "gap_is_direct": true, "least_direct_gap_eV": 3.3, "density_g_per_cm3": 3.89, "volume_Å3_per_atom": 28.05, "magnetic_order": "none", "dimensions_of_bonding": 3, "is_polar": true, "nearest_neighbours_Å": {"H–Br": 1.45, "Cd–Br": 2.67, "K–Br": 3.19}, "neighbours": {"K1": "8 Br at 3.21 to 3.60 Å", "K2": "8 Br (7 at 3.19 to 3.31 and 1 at 3.99 Å) [1 more Br at 4.39 Å]", "Cd": "6 Br at 2.67 to 2.88 Å [CdBr₆ octahedron, angles 83 to 97°]", "H": "1 Br at 1.45 Å, facing 2 Br at 2.80 Å (Br–H···Br 129°)", "Br1": "1 Cd at 2.67 Å and 2 K at 3.60 and 3.99 Å", "Br2 and Br3": "2 Cd at 2.86 to 2.88 Å (97° apart) and 3 K at 3.26 to 3.35 Å", "Br4": "1 Cd at 2.76 Å and 4 K (2 at 3.19 and 2 at 3.21 Å)", "Br5": "1 H at 1.45 Å and 4 K (2 at 3.31 and 2 at 3.40 Å)"}, "lowest_mixture_of_other_formulas": [{"formula": "KCdBr3", "space_group": "Pnma", "share_of_atoms": 0.556, "formation_energy_eV_per_atom": -1.446, "structure_is_by_analogy": true}, {"formula": "KHBr2", "space_group": "I4/mcm", "share_of_atoms": 0.444, "formation_energy_eV_per_atom": -1.147, "structure_is_by_analogy": true}], "energy_above_that_mixture_meV_per_atom": 35}, "structure": {"cell": {"a": 4.299, "b": 18.304, "c": 12.833}, "sites": [["K", "4a", 0, 0.1237, 0], ["K", "4a", 0, 0.1371, 0.3539], ["Cd", "4a", 0, 0.1812, 0.672], ["H", "4a", 0, 0.478, 0.3027], ["Br", "4a", 0, 0.0356, 0.6638], ["Br", "4a", 0, 0.306, 0.0263], ["Br", "4a", 0, 0.3136, 0.3209], ["Br", "4a", 0, 0.3322, 0.6752], ["Br", "4a", 0, 0.4946, 0.9088]], "relaxed_in": "r²SCAN+rVV10", "before_relaxation": {"source": "a calculated one from the Alexandria database", "space_group": "Cmc2_1", "cell": {"a": 4.381, "b": 18.931, "c": 13.314}, "sites": [["K", "4a", 0, 0.1276, 0], ["K", "4a", 0, 0.143, 0.3533], ["Cd", "4a", 0, 0.1804, 0.6707], ["H", "4a", 0, 0.4778, 0.3007], ["Br", "4a", 0, 0.0391, 0.6629], ["Br", "4a", 0, 0.3065, 0.0273], ["Br", "4a", 0, 0.3154, 0.3177], ["Br", "4a", 0, 0.3282, 0.6745], ["Br", "4a", 0, 0.4934, 0.9027]]}}, "notes_on_the_results": {"notes": ["Through its 6 Br, Cd shares edges with 2 Cd. That count leaves out K.", "No moments survive from a start with parallel spins.", "The band gap is direct, at Γ."], "on_the_method": {"known_error": "On compounds with a large volume per atom in our tests, it missed measured formation enthalpies by 0.06 eV per atom and volumes by 1.7% on average. Its competing phases and elements may have used any of our builds. Put on one zero, their energies agreed within 0.13 meV per atom in nine of ten, but about one magnetic run in fifty ended in another state."}}, "run_times": {"relaxation_and_ground_state": ["The learned potential PET-MAD, first guess at the structure, which DFT may not use (18 atoms): 13 s on 4 vCPUs (AMD EPYC).", "r²SCAN+rVV10 single point (18 atoms, 20 k-points, spin-polarised): 37 s on 4 vCPUs (Intel Xeon).", "r²SCAN+rVV10 single point (18 atoms, 80 k-points): 16 s on 16 vCPUs (Intel Xeon).", "r²SCAN+rVV10 relaxation (18 atoms, 20 k-points, 6 steps): 12 s on 16 vCPUs (AMD EPYC).", "r²SCAN+rVV10 single point with band energies (18 atoms, 20 k-points, bands at 48 k-points): 17 s on 16 vCPUs (Intel Xeon).", "r²SCAN+rVV10 single point with band energies (18 atoms, 20 k-points, bands at 4 k-points): 26 s on 4 vCPUs (Intel Xeon).", "Together these used 17 vCPU-minutes."]}}